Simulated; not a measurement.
{"formula": "Pt2NiAl", "space_group": "Cmmm", "property": "orbital make-up of the electronic states", "method": {"name": "r²SCAN, with Löwdin's projections of the states", "program": "our DFT code", "known_error": "In our tests on 61 crystals, our DFT code and VASP agreed within 0.05 eV on a centre and 1 point on a share nine times in ten, but another choice of orbitals often changes a share by 10 to 60% of itself, and typically moves a centre by 0.1 eV, or by 0.3 for an early metal's d and 0.7 for a metal's p."}, "notes": ["Our DFT code projects the states on free atoms' orbitals, made orthogonal by Löwdin's method, and our own script averages over energy, so counts and shares are approximate.", "A shell's centre is the mean energy of the middle 80% of its filled states, over all its element's atoms, and its marks are the means around their 10% and 90% points. Its count includes its share of the bonds, so a formally empty shell has one too.", "Energies are from the Fermi level, and states are counted down to −12 eV, or −17 for Al 3p. A shell may have gaps between its marks, so its centre is a mean and needn't be a level. Weight in a distant band can pull a mark far out, and the centre too.", "Densities of states are of both spins, and are converged to about 5%, except beside narrow peaks and in dips. Those at the Fermi level are averaged over about 0.1 eV, so beside a steep edge they take in its tail.", "The rest of the states lies in shells that aren't named, such as most elements' outer s, or in no orbital, as between the atoms. Most metals' empty p shells aren't projected on, so their neighbours' counts and shares take in part of that weight.", "These states are calculated without spin–orbit coupling, which would split Pt 5d.", "The remaining notes are on the crystal's structure and ground state.", "r²SCAN can give a metal moments that are too large, or that the real one lacks, and can choose the wrong order."], "caution": "The crystal's structure or ground state is in some doubt; see the notes after the results.", "values": {"filled_shells": {"Pt 5d": {"electrons_per_atom": 9.0, "centre_eV": -4.08, "lower_mark_eV": -6.3, "upper_mark_eV": -1.6}, "Ni 3d": {"electrons_per_atom": 8.8, "centre_eV": -1.72, "lower_mark_eV": -4.2, "upper_mark_eV": -0.5}, "Al 3p": {"electrons_per_atom": 2.3, "centre_eV": -5.14, "lower_mark_eV": -8.4, "upper_mark_eV": -1.5}}, "states_at_the_fermi_level_per_eV_per_atom": 0.56, "mean_states_per_eV_per_atom_in_ranges_from_the_fermi_level": {"−1.5 to 0 eV": 1.08, "−0.3 to 0 eV": 0.61, "0 to 0.3 eV": 0.51, "0 to 1.5 eV": 0.41}, "shares_at_the_fermi_level_percent": {"Ni 3d": 49, "Pt 5d": 35, "Al 3p": 6, "the rest": 9}, "states_at_the_fermi_level_per_eV_per_atom_of_its_element": {"Pt 5d": 0.39, "Ni 3d": 1.11, "Al 3p": 0.15}}, "structure": {"cell": {"a": 5.519, "b": 6.965, "c": 2.826}, "sites": [["Pt", "4e", 0.25, 0.25, 0], ["Ni", "2c", 0.5, 0, 0.5], ["Al", "2d", 0, 0, 0.5]], "relaxed_in": "r²SCAN", "starting_structure": "a calculated one from the Alexandria database"}, "ground_state": {"method": "r²SCAN", "program": "our DFT code", "energy_above_hull_meV_per_atom": 45, "magnetic_order": "ferromagnetic", "kind_of_order_is_decided_in_this_method": false}, "notes_on_the_results": {"notes": ["Within 1.5 eV of the Fermi level the density of states, per eV and atom and averaged over about 0.1 eV, is highest (1.54) at −1.45 eV. Within 1.5 eV of the Fermi level it is lowest (0.35) at +1.30 eV.", "The remaining notes are on the crystal's structure and ground state.", "The crystal lies 45 meV per atom above another structure of this formula, one from Alexandria in space group P4/mmm.", "The magnetic order is undecided, since the lowest states are too close to rank with confidence."]}, "run_times": {"this_property": ["Our DFT code, r²SCAN single point with density of states (4 atoms, 832 k-points, 5,175-point k-mesh for the density of states, spin-polarised): 31 s on 16 vCPUs (Intel Xeon)."]}}